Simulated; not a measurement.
{"material": "amorphous As₁₈Ge₉Te₇₃", "family": "selector and phase-change alloys", "design": {"base": "Te", "second": "As", "second_percent": 18, "third": "Ge", "third_percent": 9, "fourth": null, "fourth_percent": 0}, "nominal_atomic_percent": {"As": 18.0, "Ge": 9.0, "Te": 73.0}, "method": "One cell of this glass, which learned potentials quenched from the melt and DFT then relaxed. One cell's values scatter about the glass's. The melts were cooled under a load, which was chosen to bring six trial glasses near their measured densities. So fast a quench leaves more disorder than a real glass has, and the composition may really crystallise or unmix. VASP then calculated the cells in r²SCAN+rVV10 at one k-point, without spin. A cell counts as relaxed if no force is over 0.15 eV/Å. A learned potential proposes how the ions follow a strain or a field, and directions in which it slides are pinned. That can leave one cell's modulus a fifth too high. The moduli are Voigt's averages, an upper bound. Neighbours are counted within 0.4 Å of the sum of their covalent radii but not across four-membered rings, and their means are over the atoms. The mean bond length averages each kind of bond's median. The formation energy is from the elements' crystals and molecules, whose runs had their own cutoff and k-meshes, with no correction. The electrons' responses are plain r²SCAN's. The spectrum is of independent electrons on a finer mesh, with the empty bands raised by HSE06's shift. Tauc's line is fitted where α is 100,000 to 400,000 per cm. The index is at 1550 nm, from that spectrum alone. The index leaves out the defects' absorption, below the Tauc gap or under 0.25 eV in r²SCAN. A nearly gapless cell's index can be a fifth from the others'.", "check_against_measurements": {"summary": "Against measurements on chalcogenide films and glasses, this method's mean error, and its root-mean-square error in a change, were: density 3% low and 4% (32 cases, and 1 with no value); Young's modulus 14% low and 20% (32 cases); index 7% high and 11% (18 cases); dielectric constant κ 4% high and 24% (8 cases, and 2 with no value); Tauc gap 22% low and 29% (27 cases). Over amorphous materials of all sorts, they were 1% high and 2% for 50 bond lengths, and 1% high and 13% for 53 coordination numbers. Between like materials the Tauc gap did no better than predicting no change. There were too few cases to judge dielectric constant κ. No formation energy or thermal conductivity was compared.", "properties": {"density": {"bar": "met", "least_change_taken_as_resolved": "10%"}, "Young's modulus": {"bar": "missed, with an error in a change of 20%, against a bar of 13% and 44% for predicting no change", "least_change_taken_as_resolved": "22%"}, "refractive index": {"bar": "missed, with an error in a change of 11%, against a bar of 3.5% and 22% for predicting no change", "least_change_taken_as_resolved": "13%"}, "mean bond length": {"bar": "missed, with an error in a change of 2.7% among films, against a bar of 2% and 22% for predicting no change", "least_change_taken_as_resolved": "4%"}, "mean coordination number": {"bar": "missed, with an error in a change of 13% (15% among films), against a bar of 10% and 69% for predicting no change", "least_change_taken_as_resolved": "17%"}}, "failed": {"Tauc gap, between like materials": "an error in a change of 29%, against a bar of 9% and 24% for predicting no change"}}, "atoms_in_the_cell": {"As": 18, "Ge": 9, "Te": 73}, "density_g_per_cm3": 5.454, "youngs_modulus_gpa": 21.511, "mean_coordination": 2.52, "mean_bond_length_angstrom": 2.709, "formation_energy_ev_per_atom": 0.107, "refractive_index": 4.907, "tauc_gap_ev": 0.443, "bulk_modulus_gpa": 17.792, "shear_modulus_gpa": 8.283, "hse06_gap_between_levels_at_gamma_ev": 0.542, "failures": ["It gave no response to a field. Its gap in r²SCAN is under 0.25 eV, which is too narrow for a finite field."], "structure_from_the_learned_potential": {"cubic_cell_side_angstrom": 14.959, "positions_angstrom": {"As": [[11.616, 8.644, 10.684], [6.389, 13.535, 13.934], [3.39, 3.652, 1.126], [7.076, 9.192, 4.133], [0.444, 11.4, 4.65], [13.299, 1.207, 9.677], [0.097, 14.377, 14.295], [5.379, 13.141, 7.914], [14.078, 11.585, 2.445], [0.409, 14.804, 9.362], [6.82, 14.32, 2.903], [5.645, 4.069, 1.993], [7.522, 11.418, 5.128], [14.13, 9.44, 5.404], [1.668, 1.95, 9.222], [13.3, 11.62, 12.905], [2.436, 10.61, 3.459], [3.07, 9.891, 7.432]], "Ge": [[4.952, 10.158, 12.316], [14.442, 5.897, 6.327], [1.319, 9.294, 12.688], [10.766, 3.012, 1.329], [11.269, 5.269, 4.222], [8.083, 2.993, 3.903], [8.72, 12.679, 2.085], [2.272, 1.836, 13.086], [0.627, 9.369, 7.39]], "Te": [[0.468, 6.987, 8.477], [0.782, 3.522, 3.488], [2.659, 6.204, 1.497], [9.374, 2.032, 5.944], [2.892, 12.517, 7.013], [4.471, 8.326, 10.467], [3.476, 8.821, 5.079], [4.326, 5.433, 6.448], [1.024, 3.775, 6.197], [1.129, 12.852, 1.223], [8.955, 13.511, 14.572], [8.429, 1.919, 1.532], [5.2, 6.294, 3.287], [7.478, 10.087, 13.035], [5.544, 2.444, 4.096], [9.67, 8.792, 3.994], [1.979, 6.801, 12.19], [14.274, 10.845, 9.102], [5.059, 14.636, 0.99], [10.613, 14.466, 2.865], [12.072, 0.034, 7.566], [10.444, 8.942, 14.668], [7.69, 12.262, 10.767], [11.85, 1.424, 14.578], [1.649, 10.92, 10.661], [10.475, 5.573, 0.624], [13.702, 3.464, 14.296], [0.556, 6.078, 14.478], [0.089, 7.309, 4.154], [0.007, 14.883, 6.781], [4.934, 12.329, 10.851], [10.59, 3.481, 9.523], [8.659, 5.585, 3.863], [5.384, 12.379, 3.9], [6.384, 7.097, 7.143], [6.231, 6.508, 11.576], [4.214, 3.555, 13.588], [13.838, 9.174, 13.699], [6.569, 10.835, 7.475], [6.509, 0.897, 12.692], [11.347, 12.888, 9.523], [2.253, 14.227, 12.669], [11.203, 10.909, 7.326], [11.966, 5.411, 12.97], [8.274, 5.379, 8.423], [6.76, 14.769, 6.463], [12.378, 14.777, 11.668], [5.151, 3.465, 10.23], [1.187, 1.592, 0.465], [5.074, 6.641, 14.115], [6.278, 10.32, 1.848], [9.834, 9.04, 8.79], [1.196, 9.126, 1.724], [2.094, 14.647, 3.639], [0.612, 2.982, 11.431], [3.216, 5.108, 9.029], [12.223, 12.674, 0.094], [2.797, 0.713, 6.202], [11.781, 2.746, 3.754], [3.2, 10.24, 14.266], [3.952, 0.934, 9.957], [10.945, 11.017, 11.816], [12.632, 13.1, 4.179], [12.745, 5.153, 10.128], [10.775, 10.533, 2.021], [9.814, 7.292, 11.965], [7.331, 2.736, 7.723], [8.739, 0.221, 11.218], [7.372, 8.042, 0.165], [9.384, 2.982, 11.919], [11.853, 5.79, 6.696], [14.543, 0.969, 3.516], [12.59, 6.562, 2.354]]}}, "structure_relaxed_by_dft": {"cubic_cell_side_angstrom": 15.104, "positions_angstrom": {"As": [[11.825, 8.748, 10.899], [6.56, 13.832, 13.747], [3.165, 3.638, 1.081], [6.94, 9.375, 4.156], [0.363, 11.429, 4.7], [13.532, 1.228, 9.792], [0.046, 14.177, 14.285], [5.106, 12.981, 8.006], [14.164, 11.719, 2.486], [0.511, 14.968, 9.456], [6.941, 14.423, 2.753], [5.494, 3.944, 1.955], [7.433, 11.569, 5.243], [14.14, 9.477, 5.477], [1.717, 2.033, 9.247], [13.451, 11.781, 13.028], [2.437, 10.692, 3.552], [2.918, 9.766, 7.493]], "Ge": [[4.954, 10.366, 12.226], [14.729, 5.793, 6.374], [1.335, 9.392, 12.768], [10.632, 3.151, 1.311], [11.46, 5.157, 4.275], [8.011, 2.816, 3.907], [8.767, 12.764, 1.926], [2.124, 1.834, 13.109], [0.478, 9.343, 7.489]], "Te": [[0.568, 6.932, 8.534], [0.759, 3.582, 3.432], [2.631, 6.243, 1.57], [9.207, 1.273, 5.688], [2.705, 12.36, 7.104], [4.447, 8.384, 10.564], [3.272, 8.728, 5.089], [4.659, 5.595, 6.315], [1.357, 3.827, 6.086], [1.111, 12.983, 1.288], [9.084, 13.635, 14.554], [8.322, 1.996, 1.428], [5.347, 6.261, 3.209], [7.483, 10.439, 12.999], [5.434, 2.307, 4.057], [9.496, 8.796, 4.009], [1.99, 6.871, 12.406], [14.307, 10.87, 9.187], [5.17, 14.37, 0.839], [10.778, 14.477, 2.674], [12.223, 15.099, 7.705], [10.512, 9.113, 14.944], [7.845, 12.523, 10.796], [11.771, 1.599, 14.632], [1.607, 10.995, 10.725], [10.344, 5.751, 0.692], [13.926, 3.562, 14.674], [0.488, 6.171, 14.693], [15.099, 7.367, 4.192], [15.068, 14.988, 6.894], [5.066, 12.685, 10.713], [10.901, 3.696, 9.911], [8.819, 5.408, 3.998], [5.368, 12.796, 4.121], [6.731, 7.197, 7.189], [6.287, 6.705, 11.826], [4.076, 3.46, 13.711], [14.065, 9.351, 13.889], [6.423, 10.779, 7.54], [6.755, 1.172, 12.682], [11.506, 13.054, 9.689], [2.454, 14.363, 12.958], [11.483, 11.043, 7.539], [12.038, 5.725, 13.347], [8.364, 5.546, 8.808], [6.88, 0.152, 6.749], [12.6, 15.003, 11.827], [5.573, 3.449, 9.944], [0.785, 1.478, 0.28], [5.275, 6.731, 14.363], [6.164, 10.488, 1.857], [10.217, 8.959, 8.822], [1.372, 9.268, 1.649], [2.106, 14.843, 3.771], [0.493, 3.016, 11.43], [3.528, 5.145, 8.937], [12.387, 12.9, 0.085], [2.838, 0.636, 6.352], [11.801, 2.65, 3.644], [3.268, 10.452, 14.277], [3.963, 1.143, 10.29], [11.104, 11.106, 12.002], [12.789, 13.29, 4.168], [12.97, 5.435, 10.347], [10.709, 10.593, 2.178], [9.986, 7.356, 12.225], [7.551, 2.89, 7.825], [9.222, 0.624, 11.509], [7.34, 8.438, 0.254], [10.125, 3.118, 12.557], [12.144, 5.465, 6.765], [14.701, 1.022, 3.593], [12.732, 6.722, 2.562]]}}, "run_times": ["melt and quench on a learned NEP in LAMMPS, and an anneal on PET-MAD-S 1.6, 6 runs (100 atoms): 791 to 988 s each on 4 vCPUs (AMD EPYC).", "r²SCAN+rVV10 relaxation in VASP, 6 runs (100 atoms): 1,213 to 2,040 s each on 16 vCPUs (AMD EPYC, Intel Xeon).", "r²SCAN response to a field in VASP (100 atoms): 2,046 s on 16 vCPUs (Intel Xeon).", "r²SCAN+rVV10 force constants in VASP (100 atoms): 741 s on 16 vCPUs (Intel Xeon).", "r²SCAN+rVV10 elastic constants in VASP, 6 runs (100 atoms): 768 to 2,033 s each on 16 vCPUs (AMD EPYC, Intel Xeon).", "HSE06 levels in VASP, 4 runs (100 atoms): 177 to 304 s each on 16 vCPUs (AMD EPYC, Intel Xeon).", "r²SCAN optical spectrum in VASP, 4 runs (100 atoms): 569 to 805 s each on 16 vCPUs (AMD EPYC, Intel Xeon).", "r²SCAN response to a field in VASP, with no result, 3 runs: 109 to 120 s each on 16 vCPUs (AMD EPYC, Intel Xeon)."]}